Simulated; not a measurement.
{"formula": "Ca2NiIr3Sb4", "space_group": "P-4m2", "property": "Mössbauer parameters", "of": {"nucleus": "121Sb"}, "method": {"name": "r²SCAN", "program": "dft", "known_error": "In our tests its isomer shifts missed 16 measured ones by 0.5 mm/s on average, and its quadrupole couplings missed 83 measured ones of various elements, three of them Sb's, by 10% in the median."}, "notes": ["The parameters are for atoms at rest. Velocities are for the γ ray of 37.13 keV. The coupling is eQVzz, for the ground level's tabulated quadrupole moment Q of −543 mb (Stone, IAEA, INDC(NDS)-0833, 2021). A site's number counts its element's sites in the structure's order.", "The isomer shift is against InSb, from the density at the nucleus by a straight line that is fitted to the measured shifts of 16 sites. In our tests that line put InSb itself at +0.47 mm/s, and not at zero. How well it ranks similar crystals hasn't been tested.", "Spin–orbit coupling is left out, which can move the gradients at and beside Ir and Sb. In our tests it moved some heavy elements' by next to nothing, and Bi's in Bi₂Se₃ by over half."], "structure": {"cell": {"a": 4.513, "c": 10.434}, "sites": [["Ca", "2g", 0, 0.5, 0.243], ["Ni", "1a", 0, 0, 0], ["Ir", "1b", 0.5, 0.5, 0], ["Ir", "2g", 0, 0.5, 0.626], ["Sb", "1c", 0.5, 0.5, 0.5], ["Sb", "1d", 0, 0, 0.5], ["Sb", "2g", 0, 0.5, 0.8741]], "relaxed_in": "r²SCAN", "starting_structure": "a calculated one from the Alexandria database"}, "values": {"sites": {"Sb1": {"isomer_shift_mm_per_s": 2.02, "quadrupole_coupling_mm_per_s": 5.28, "Vzz_1e21_V_per_m2": -12.0, "asymmetry": 0, "Vzz_axis": "along c"}, "Sb2": {"isomer_shift_mm_per_s": 2.1, "quadrupole_coupling_mm_per_s": 5.32, "Vzz_1e21_V_per_m2": -12.1, "asymmetry": 0, "Vzz_axis": "along c"}, "Sb3": {"isomer_shift_mm_per_s": 2.33, "quadrupole_coupling_mm_per_s": -1.64, "Vzz_1e21_V_per_m2": 3.73, "asymmetry": 0.36, "Vzz_axis": "at right angles to c"}}, "mean_isomer_shift_mm_per_s": 2.19}, "ground_state": {"method": "r²SCAN", "program": "dft", "energy_above_hull_meV_per_atom": 84, "magnetic_order": "none"}, "notes_on_the_results": {"notes": ["By Löwdin's projections, Sb1's valence shell holds 1.55 s and 3.38 p electrons, of which the p orbital along the axis of Vzz holds 1.27 electrons, and the two across it 1.05 each on average; Sb2's valence shell holds 1.55 s and 3.37 p electrons, of which the p orbital along the axis of Vzz holds 1.27 electrons, and the two across it 1.05 each on average; Sb3's valence shell holds 1.57 s and 3.62 p electrons, of which the p orbital along the axis of Vzz holds 1.24 electrons, and the two across it 1.19 each on average. These counts move charge from anions to cations, so they compare only between sites with like neighbours, and to about 0.03 electron. In our tests such counts followed large changes of a gradient, but not always those of about 10%. In a few test crystals an s electron was worth about −19 mm/s of shift, and a p electron +1."]}, "run_times": {"this_property": ["r²SCAN single point with electric field gradients (10 atoms, 1,960 k-points): 62 s on 16 vCPUs (Intel Xeon).", "r²SCAN single point with electric field gradients (10 atoms, 864 k-points): 1.7 min on 4 vCPUs (Intel Xeon).", "r²SCAN single point (10 atoms, 432 k-points): 84 s on 4 vCPUs (Intel Xeon).", "Together these used 29 vCPU-minutes."]}}